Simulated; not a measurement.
{"formula": "CaMgPBr", "space_group": "R-3m", "property": "spin–orbit splittings at the band edges", "method": {"name": "r²SCAN with spin–orbit coupling", "program": "dft", "known_error": "In our tests on 11 semiconductors with no atom heavier than tellurium, r²SCAN's split-off energies were typically 5% under the measured ones (in Carrier and Wei, arXiv:cond-mat/0403409), while its gaps are usually too narrow, and its spin splittings have had only one test against measurement (Sakano et al., arXiv:1205.3005)."}, "notes": ["The bands, and so the gap, were made self-consistent with spin–orbit coupling, with no atom moved.", "The crystal has an inversion, which with time reversal keeps every level twofold, so no band's spins are split.", "Coordinates of k are in the reciprocal axes of the conventional cell.", "The remaining notes are on the crystal's structure and ground state.", "The gap in r²SCAN+rVV10 is typically 20 to 30% too narrow, by our tests."], "values": {"r²SCAN_gap_without_the_coupling_eV": 2.43, "r²SCAN_gap_with_the_coupling_eV": 2.41, "valence_top_at": "Γ", "conduction_bottom_at": "zone-boundary point k = (0, 0.5, 1)", "valence_spin_splitting_meV": 0, "valence_spin_splitting_coefficient_α_eV_Å": 0, "conduction_spin_splitting_meV": 0, "conduction_spin_splitting_coefficient_α_eV_Å": 0}, "structure": {"cell": {"a": 4.222, "c": 39.489}, "sites": [["Ca", "6c", 0, 0, 0.0881], ["Mg", "6c", 0, 0, 0.3097], ["P", "6c", 0, 0, 0.3767], ["Br", "6c", 0, 0, 0.206]], "relaxed_in": "r²SCAN+rVV10", "starting_structure": "a calculated one from the Alexandria database"}, "ground_state": {"method": "r²SCAN+rVV10", "program": "dft", "energy_above_hull_meV_per_atom": 3, "magnetic_order": "none"}, "notes_on_the_results": {"notes": ["Without the coupling, neither edge is a threefold level that lies clear of the other bands, so no split-off energy is given."]}, "run_times": {"this_property": ["r²SCAN single point, 2 runs (8 atoms): 6 s (64 k-points) and 8 s (196 k-points) on 4 vCPUs (Intel Xeon).", "r²SCAN single point with band energies, 2 runs (8 atoms, 64 k-points): 6 s (bands at 20 k-points) and 23 s (bands at 48 k-points) on 4 vCPUs (Intel Xeon).", "r²SCAN+SOC single point with band energies (8 atoms, 64 k-points, with a search for the band edges over many further k-points): 11 s on 16 vCPUs (Intel Xeon).", "Together these used 5.8 vCPU-minutes."]}}